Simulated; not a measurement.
{"step": "Ge–H → bare Ge + H in a nearby bond, in a cell of charge +1", "site": "a dangling bond on Ge, backed by two Ge and one Si", "place": "0.5 Å into the Si₀.₂₅Ge₀.₇₅ from interface 2, relaxed Si₀.₂₅Ge₀.₇₅(001) under SiO₂", "stack": "SiO₂ on relaxed Si₀.₂₅Ge₀.₇₅(001)", "series": ["H that leaves one passivated site, to end in a nearby bond (at H109, a dangling bond on Ge, backed by two Ge and one Si) in a stack of SiO₂ on relaxed Si₀.₂₅Ge₀.₇₅(001), by the charge", "the step X–H → bare X + H in a nearby bond, in a cell of charge +1 (X is the site's own atom), at the dangling bonds in a stack of SiO₂ on relaxed Si₀.₂₅Ge₀.₇₅(001)"], "model": "The clean cell has 212 atoms and is 11.2 × 11.2 Å in the plane. It repeats 18 Å of Si₀.₂₅Ge₀.₇₅ and 12 Å of amorphous SiO₂, with no vacuum. In the plane the Si₀.₂₅Ge₀.₇₅ has r²SCAN's lattice constant (a = 5.611 Å). The alloy is ordered, but its atoms that bond to the film's anions are all Si, and those that bear H are Ge. Its band edges are those of a 16-atom cell of another order, which in r²SCAN lay within 0.06 eV (about 10% of the gap) of the mean of six random 64-atom ones. The film is one small, fully bonded network of about 2.2 g/cm³, which stands in for the glass. The channel's atoms with one, two and three bonds to O number 5, 2 and 1 at interface 1, and 4, 3 and 2 at interface 2. The cell has the bonds of a model of SiO₂ on relaxed Si₀.₅Ge₀.₅(001). That is one of 48 networks that were annealed by switching bonds under a model of springs, with four H atoms on chosen sorts of site. The learned potential PET-MAD relaxed the lowest, and r²SCAN chose among eight for a low energy, a clean gap, a small field in the channel and a usual density. The cell was aged until 47 anneals and pushes with PET-MAD proposed nothing that r²SCAN put 0.01 eV lower. r²SCAN then relaxed its atoms and its period. A real interface has many local structures, and this is only one. The alloy's order has two planes of pure Ge and two of half Ge in turn, which a trend with depth will follow.", "method": "Plane-wave PAW DFT in our DFT code, with waves that fade out about a cutoff of 510 eV and end at 561, the one k-point (¼, ¼, ¼) and 0.01 eV of Gaussian smearing. A model of springs sketched routes for this step, with its possible partners and the sides from which they meet. A learned potential followed those, and proposed 4 routes. The meta-GGA r²SCAN took a single point at each one's top, and relaxed the ends of each, with all atoms free in a fixed lattice. It ran a climbing-image nudged elastic band of five inner images on 3 of them, and the one with about the lowest top is given, with a preference for the named bonds and for low ends. That path dipped under an end, so it was run again from the dip. The values in the screened hybrid HSE06 and the double range-separated hybrid HISS are single points on r²SCAN's structures. A charge's periodic images are removed by this study's own solution of Komsa and Pasquarello's model for layered dielectrics. A band edge is the bulk's in the same functional, lined up by the potential in its layer. Every functional's start, top and end were solved with a search for lower electronic states. This is one step at one site of one model, and another mechanism can be lower. The energies have no vibrations, tunnelling or temperature.", "known_errors": "Against 10 measured activation energies of H₂'s reaction with dangling bonds and of the H's loss, with zero-point terms, HSE06 was 0.35 eV off on average (16% of their size). That missed our marks, but beat predicting no change between like cases. The others' mean misses were: HISS 0.36 eV (17%), r²SCAN 0.39 eV (18%). At the Si and Ge of a channel, its barriers counted from H₂ in the gas were on average 0.33 eV too low (21%), and its energies to free an H atom 0.48 eV too high (18%). Some of the measured barriers count from H₂ dissolved in the oxide, which could move that first error by 0.1 eV (6%) either way. Those are all in Si, SiGe, SiC or SiO₂, and no other material's, passivant's or step's energy was checked. This stack's HSE06 barrier for electrons from Si₀.₂₅Ge₀.₇₅ into amorphous SiO₂, as a mean over its interfaces, is 0.81 eV (26%) under one laboratory's measurement. In 162 cases drawn at random, a wider search from another seed found a top over 0.1 eV lower in r²SCAN for 11, by up to 1.05 eV (65% of its barrier). In 124 cases, VASP's r²SCAN barrier on the same structures differed by 0.01 eV on average (0.9%).", "notes": ["In r²SCAN the path passes a well of at least 0.29 eV, so it is more than one step, and only one of its tops was climbed.", "The hybrids' values are single points on r²SCAN's path.", "In HSE06, HISS and r²SCAN throughout the step a carrier stays in the stack's own bands, or on atoms further from the site, so the reacting atoms have another charge than the cell's, and the energies have no correction."], "conventions": "The reaction energy is the end's less the start's. Each is this route's own local minimum, with the reactants or the products side by side, and their lowest form can lie well under it. Atoms keep their numbers in the clean stack, but for added ones and the site's own H, which follow those, and z runs across the layers. Each near atom is given in one periodic image, so a bond may cross the cell's edge. An IAO charge is an atom's charge in our DFT code's intrinsic atomic orbitals. This thin cell's gap is wider than the bulk's, so it can hold a carrier on atoms that it would leave in a thick layer.", "bonds_in_r²SCAN": {"broken": ["Si2–Ge12", "Ge3–H213"], "formed": ["Si2–H213", "Ge12–H213"]}, "barrier_eV": {"HSE06": 2.13, "HISS": 2.38, "r²SCAN": 2.05}, "reverse_barrier_eV": {"HSE06": 0.69, "HISS": 0.79, "r²SCAN": 0.69}, "reaction_energy_eV": {"HSE06": 1.44, "HISS": 1.6, "r²SCAN": 1.37}, "agreement_of_the_functionals": {"spread_of_the_barrier": "0.33 eV, or 15% of HSE06's barrier", "all_give_the_reaction_energy_one_sign": true}, "paths": {"r²SCAN": {"distance_along_it_angstrom": [0.0, 1.04, 1.94, 2.9, 3.52, 4.47, 5.79], "uncorrected_energy_eV": [0.0, 0.77, 1.48, 1.19, 1.23, 2.05, 1.37], "lengths_angstrom": {"Si2–Ge12": [2.43, 2.46, 2.42, 2.42, 2.42, 2.66, 3.27], "Si2–H213": [4.27, 3.31, 3.05, 3.07, 2.91, 2.06, 1.56], "Ge3–H213": [1.53, 1.51, 1.63, 1.78, 1.82, 2.46, 3.35], "Ge12–H213": [3.26, 2.46, 1.8, 1.62, 1.64, 1.58, 1.78]}}}, "hydrogen's_vibrations_in_r²SCAN": {"moving_atoms_with_all_others_held": ["H213"], "harmonic_modes_per_cm": {"start": [550, 613, 2109], "top": ["603i", 427, 1852], "end": [542, 698, 1822]}, "zero_point_energy_to_add_eV": {"barrier": {"H": -0.062, "D": -0.044}, "reverse_barrier": {"H": -0.049, "D": -0.034}, "reaction_energy": {"H": -0.013, "D": -0.009}}}, "rates": {"about": "Estimates as (kT/h) exp(−barrier/kT), with any zero-point term above, and with no entropy or tunnelling. They are for atoms that already lie as at that end, so the supply of a reactant isn't in them. A barrier under 0.15 eV has none, nor has a path with no top between its ends, or an end that is held or that lies over a dip. The isotope ratio is from the harmonic partition functions of the modes above. An error of 0.1 eV is a factor of 18 at 125 °C, and of 6 at 400 °C.", "forward at 125 °C": {"log10_per_second": {"HSE06": -13.3, "HISS": -16.4, "r²SCAN": -12.2}, "spread_in_decades": 4.2, "rate_over_that_with_D_for_every_moving_H": 1.8}, "forward at 400 °C": {"log10_per_second": {"HSE06": -2.3, "HISS": -4.2, "r²SCAN": -1.7}, "spread_in_decades": 2.5, "rate_over_that_with_D_for_every_moving_H": 1.6}, "reverse at 125 °C": {"log10_per_second": {"HSE06": 4.8, "HISS": 3.5, "r²SCAN": 4.8}, "spread_in_decades": 1.3, "rate_over_that_with_D_for_every_moving_H": 1.6}, "reverse at 400 °C": {"log10_per_second": {"HSE06": 8.3, "HISS": 7.6, "r²SCAN": 8.3}, "spread_in_decades": 0.7, "rate_over_that_with_D_for_every_moving_H": 1.5}}, "electrons_in_HSE06": {"gap of Si₀.₂₅Ge₀.₇₅, eV": 0.83, "start": {"iao_charges": {"H213": -0.04, "Ge3": 0.01, "Si2": 0.59, "Ge12": -0.04}, "hirshfeld_spins": {"Ge21": 0.02, "Ge37": 0.02, "Ge22": 0.02, "Ge35": 0.02}}, "top": {"iao_charges": {"H213": 0.06, "Ge3": -0.14, "Si2": 0.63, "Ge12": -0.02}, "hirshfeld_spins": {"Ge3": 0.02, "Ge5": 0.02, "Si8": 0.02, "Ge21": 0.02}}, "end": {"iao_charges": {"H213": -0.13, "Ge3": -0.2, "Si2": 0.76, "Ge12": 0.19}, "hirshfeld_spins": {"Ge37": 0.02, "Ge21": 0.02, "Ge22": 0.02, "Ge44": 0.02}}}, "ends_in_r²SCAN": {"start": [{"atom": "H213", "bonds_angstrom": {"Ge3": 1.527}}, {"atom": "Ge3", "bonds_angstrom": {"H213": 1.527, "Si108": 2.34, "Ge12": 2.461, "Ge11": 2.481}, "bond_angles_degrees": [98.5, 106.8, 107.2, 107.3, 115.3, 120.3]}, {"atom": "Si2", "bonds_angstrom": {"O168": 1.651, "Ge13": 2.408, "Ge12": 2.432, "Si7": 2.453}, "bond_angles_degrees": [102.4, 109.6, 109.6, 110.0, 111.3, 113.4]}, {"atom": "Ge12", "bonds_angstrom": {"Si2": 2.432, "Ge20": 2.454, "Ge3": 2.461, "Ge17": 2.491}, "bond_angles_degrees": [94.4, 102.9, 108.9, 112.8, 114.3, 119.9]}], "end": [{"atom": "H213", "bonds_angstrom": {"Si2": 1.56, "Ge12": 1.777}, "bond_angles_degrees": [156.7]}, {"atom": "Ge3", "bonds_angstrom": {"Si108": 2.403, "Ge12": 2.48, "Ge11": 2.552}, "bond_angles_degrees": [84.2, 89.0, 99.0]}, {"atom": "Si2", "bonds_angstrom": {"H213": 1.56, "O168": 1.63, "Ge13": 2.371, "Si7": 2.421}, "bond_angles_degrees": [100.8, 104.8, 109.2, 113.1, 113.8, 114.8]}, {"atom": "Ge12", "bonds_angstrom": {"H213": 1.777, "Ge20": 2.465, "Ge3": 2.48, "Ge17": 2.489}, "bond_angles_degrees": [91.4, 97.6, 102.7, 103.3, 110.1, 140.2]}]}, "near_atoms_in_r²SCAN_angstrom": {"start": {"H213": [-0.3, 2.86, -0.46], "Ge12": [-0.08, 0.23, 1.44], "Si2": [1.82, -0.77, 0.29], "O168": [1.47, -1.23, -1.26], "Ge3": [-1.31, 1.84, 0.05], "Si108": [-2.88, 0.9, -1.42], "O163": [-3.61, -0.02, -0.31], "Ge17": [-1.52, -1.18, 2.91], "O211": [-2.47, -0.08, -2.64], "Ge20": [1.31, 1.68, 2.86], "Si138": [2.19, -1.03, -2.7], "O194": [1.96, 0.53, -3.11], "Si7": [3.71, 0.79, 0.3], "Ge13": [2.69, -2.65, 1.51], "Ge11": [-2.88, 3.05, 1.54], "O111": [2.4, 3.71, 0.04], "O180": [4.49, 0.65, -1.18], "O172": [-3.94, 1.98, -2.02], "O161": [3.75, -1.43, -2.57], "O200": [-2.41, 4.04, -2.23], "Si28": [-0.07, 3.03, 4.33], "Ge21": [4.03, -1.39, 3.16], "Si126": [5.02, -0.75, -1.86], "O177": [-0.14, 4.25, -3.52], "O110": [0.6, 5.54, 0.03], "Si4": [2.05, 5.15, -0.63], "O191": [2.0, 4.99, -2.26]}, "top, those over 0.1 Å from the start": {"H213": [0.0, 0.0, 0.0], "Ge12": [-0.21, 0.31, 1.54], "O168": [1.58, -1.26, -1.23], "Ge3": [-1.05, 2.21, -0.18], "Si108": [-2.77, 0.97, -1.34], "O163": [-3.49, -0.03, -0.25], "Ge11": [-2.85, 3.01, 1.44]}, "end, those over 0.1 Å from the start": {"H213": [0.68, -0.51, 0.77], "Ge12": [-0.5, 0.55, 1.57], "Si2": [2.07, -0.92, 0.2], "O168": [1.67, -1.35, -1.32], "Ge3": [-1.05, 2.19, -0.2], "Si108": [-2.77, 0.96, -1.35], "O163": [-3.51, -0.05, -0.3], "Ge17": [-1.6, -1.2, 2.96], "O211": [-2.37, 0.0, -2.62], "Si138": [2.29, -1.06, -2.8], "Ge13": [2.76, -2.75, 1.55], "Ge11": [-2.81, 3.01, 1.46], "O161": [3.88, -1.37, -2.71], "Si126": [5.1, -0.69, -1.92]}}, "other_routes_in_r²SCAN": ["Its top lies 0.06 eV over the given one's.", "Its top lies 0.01 eV under the given one's."], "run_times": ["r²SCAN relaxation in our DFT code (212 atoms): 55 s on 16 vCPUs (AMD EPYC).", "r²SCAN single point with a search for lower states in our DFT code, 4 runs (212 atoms): 140 to 686 s each on 16 vCPUs (AMD EPYC, Intel Xeon).", "sketches of the reaction's routes from a model of springs: 4 s on 2 vCPUs (AMD EPYC).", "searches for saddles and their ends with a learned potential, and not DFT (212 atoms): 23 s on one shared H100.", "r²SCAN single point in our DFT code, 4 runs (212 atoms): 82 to 253 s each on 16 vCPUs (AMD EPYC, Intel Xeon 6975P-C, Intel Xeon Platinum 8488C).", "r²SCAN relaxation of a reaction's end in our DFT code, 10 runs (212 atoms): 98 to 409 s each on 16 vCPUs (AMD EPYC, Intel Xeon, Intel Xeon Platinum 8488C).", "r²SCAN elastic band in our DFT code, 4 runs (212 atoms): 1,611 to 4,314 s each on 32 vCPUs (AMD EPYC, Intel Xeon).", "HSE06 single point with a search for lower states in our DFT code, 4 runs (212 atoms): 651 to 826 s each on 32 vCPUs (AMD EPYC, Intel Xeon).", "HISS single point with a search for lower states in our DFT code, 4 runs (212 atoms): 726 to 1,751 s each on 32 vCPUs (AMD EPYC, Intel Xeon).", "r²SCAN displacements of hydrogen in our DFT code, 3 runs (212 atoms): 431 to 632 s each on 16 vCPUs (AMD EPYC, Intel Xeon)."]}